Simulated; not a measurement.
{"material": "amorphous Ge₂₆Te₄₀Se₃₄", "nominal_atomic_percent": {"Ge": 26.0, "Se": 34.0, "Te": 40.0}, "how_its_cells_were_made": "A learned potential (a NEP) cooled 6 melts of about 100 atoms (starting temperature 1200 K) at 0.7 K/ps, under 0.3 GPa, and another, PET-MAD, annealed them. VASP, in r²SCAN+rVV10 without spin, then relaxed each glass's atoms and volume at 0 K. The melts were cooled under a load, which was chosen to bring six trial glasses near their measured densities. So fast a quench leaves more disorder than a real glass has, and the composition may really crystallise or unmix.", "cell": "Number 6 of 6. One cell's values scatter about the glass's.", "atoms_in_the_cell": {"Ge": 26, "Se": 34, "Te": 40}, "structure": {"method": "A learned potential's quench, last relaxed in r²SCAN+rVV10 by our DFT code.", "cubic_cell_side_angstrom": 14.772, "positions_angstrom": {"Ge": [[5.92, 10.5, 14.6], [6.51, 8.29, 7.34], [12.8, 5.92, 9.18], [1.33, 5.16, 13.23], [4.07, 1.26, 7.48], [1.88, 1.91, 11.76], [8.3, 2.49, 12.57], [1.85, 2.24, 0.4], [9.41, 4.57, 9.28], [12.08, 1.67, 4.05], [9.89, 14.75, 3.54], [4.78, 3.68, 12.6], [8.32, 6.82, 9.53], [12.01, 11.68, 7.92], [2.47, 13.47, 9.85], [13.45, 13.79, 12.84], [0.68, 7.14, 10.09], [8.62, 12.66, 6.79], [2.13, 6.99, 4.99], [11.09, 5.04, 6.11], [14.7, 4.03, 4.75], [13.74, 13.76, 1.46], [4.89, 11.33, 11.84], [4.92, 5.72, 4.95], [0.44, 10.55, 8.85], [7.83, 6.13, 13.34]], "Se": [[1.58, 12.43, 7.89], [2.84, 0.68, 13.49], [6.86, 11.54, 5.62], [1.96, 2.87, 5.15], [6.08, 12.63, 13.44], [5.87, 5.7, 12.05], [0.13, 6.0, 0.33], [2.58, 11.88, 11.61], [9.13, 4.02, 6.99], [2.0, 8.77, 8.96], [3.34, 5.99, 3.16], [13.54, 9.97, 7.27], [0.78, 0.4, 10.26], [8.8, 8.56, 7.93], [8.03, 2.83, 10.21], [13.24, 7.72, 10.66], [11.72, 6.96, 7.36], [3.39, 6.02, 6.78], [6.08, 1.82, 13.21], [13.53, 0.73, 14.67], [9.15, 4.25, 13.94], [0.26, 5.19, 8.79], [9.98, 2.38, 3.0], [2.38, 9.34, 5.25], [3.43, 3.34, 10.67], [4.77, 9.23, 12.93], [5.14, 10.22, 7.99], [0.04, 3.31, 12.46], [14.62, 6.43, 4.82], [2.21, 6.89, 11.88], [6.0, 6.61, 8.92], [11.55, 4.2, 10.23], [10.46, 11.26, 6.2], [3.29, 4.36, 14.44]], "Te": [[7.51, 14.21, 2.34], [0.81, 10.36, 3.48], [11.61, 0.91, 11.56], [2.59, 8.54, 1.09], [7.83, 11.62, 3.23], [13.77, 3.2, 2.53], [8.5, 12.89, 9.46], [11.42, 12.07, 13.79], [6.31, 3.2, 1.92], [0.06, 14.59, 3.66], [10.71, 8.36, 3.82], [1.47, 1.7, 7.44], [10.56, 0.47, 8.74], [3.7, 14.04, 1.81], [12.93, 3.19, 6.54], [7.47, 7.2, 0.94], [8.83, 0.38, 6.2], [8.97, 7.91, 11.8], [11.42, 12.64, 1.74], [5.26, 0.05, 5.48], [14.04, 11.04, 11.12], [12.91, 14.14, 7.75], [12.5, 5.46, 14.36], [11.31, 11.26, 10.4], [9.52, 0.25, 13.17], [3.84, 1.97, 2.38], [10.42, 5.63, 3.68], [11.67, 8.11, 14.33], [4.74, 14.54, 9.54], [8.38, 9.67, 0.21], [3.48, 13.09, 4.46], [6.22, 3.48, 4.9], [14.06, 12.23, 4.86], [6.66, 10.62, 9.95], [4.37, 10.42, 1.97], [5.54, 3.32, 7.79], [12.76, 8.77, 2.01], [0.81, 12.47, 14.73], [0.49, 9.79, 14.41], [6.25, 7.98, 4.81]]}}, "density": {"method": "The volume that VASP's r²SCAN+rVV10 gave after the learned potential's quench.", "known_error": "It was about 4% under the measured density in 32 chalcogenide glasses and films.", "g_per_cm3": 4.99}, "thermal_conductivity": {"method": "Calculated by the harmonic theory of Allen and Feldman, in r²SCAN+rVV10 without spin, by our plane-wave PAW DFT code. That relaxed the cell's atoms again at its volume, to 0.003 eV/Å, and found its force constants by perturbation theory, at 300 eV and Γ. They were interpolated to 4×4×4 wavevectors, with the long-ranged forces of the Born charges. A mode's diffusivity sums its couplings to the others by the heat flux, and we gave that sum's delta function a Gaussian's standard deviation of 0.32 meV, which is four spacings of the lower half of the modes. The modes have Bose–Einstein statistics, and the structure is frozen at every temperature. Anharmonicity, the long free paths of sound waves, any electrons' heat and a film's interfaces are left out.", "known_error": "It usually reads low, and it failed its check on changes. For about 35 chalcogenide glasses and films at room temperature, it gave a median of about 0.75 of the measured value, and 0.6 to 1.15 for eight in ten. Most bulk selenides read about 0.7, as did Ge₂Sb₂Te₅, the best-measured film, while one laboratory's films and two Te-rich glasses mostly read high. It followed the changes among bulk Ge–Ga–Se glasses, but among like tellurides it did worse than assuming none. Other temperatures are unchecked, and many such glasses soften or crystallise below 600 K.", "at_300_k_w_per_m_k": 0.13, "along_x_y_and_z_at_300_k_w_per_m_k": [0.134, 0.128, 0.127], "by_temperature_w_per_m_k": {"100 K": 0.121, "150 K": 0.126, "200 K": 0.128, "250 K": 0.129, "300 K": 0.13, "400 K": 0.13, "500 K": 0.131, "600 K": 0.131}}, "dielectric_response": {"method": "Perturbation theory in r²SCAN+rVV10 by our DFT code, on one shifted k-point, with the ions' part from the harmonic modes at Γ. One soft mode can dominate that part in a cell.", "known_error": "These weren't checked against measurements, and defect levels in a quenched cell's gap can inflate them. In 99 chalcogenide cells the electronic constant was a median 6% above that of a method in VASP, and the static one 9%. In this cell, the program warned that the k-points may be too few for this response.", "electronic_dielectric_constant": 10.9, "static_dielectric_constant": 17.6, "mean_born_charges_e": {"Ge": 2.41, "Se": -1.48, "Te": -0.31}}, "run_times": ["r²SCAN+rVV10 relaxation, perturbation theory with a field and Allen–Feldman sums in our DFT code (100 atoms): 1,153 s on 16 vCPUs (AMD EPYC)."]}